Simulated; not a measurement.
{"formula": "Ag2IrF8", "space_group": "C2/m", "property": "band gap", "method": {"name": "HSE06, without phonons or spin–orbit coupling", "program": "dft", "known_error": "In our tests HSE06 and r²SCAN disagreed on which magnets are half-metals, as on Co₂MnSi and Co₂FeSi, and we have no test of one spin's gap against measurement."}, "notes": ["HSE06 exaggerates a metal's splitting of the spins, and can make a half-metal of one that really has no such gap, or no moments.", "The calculation keeps the crystal's symmetry, so it could miss a gap that needs orbitals or charges to order, or atoms to pair.", "Spin–orbit coupling, which is left out, can open a gap in a partly filled 4d or 5d shell.", "An atomic sphere holds only a third to three quarters of a 4d or 5d ion's spin.", "The remaining notes are on the crystal's structure and ground state.", "Without a U, r²SCAN+rVV10 can turn an insulating oxide or halide with moments into a metal.", "The magnetic orders were compared without spin–orbit coupling, which is strong on Ir, and can change which is lowest.", "r²SCAN+rVV10 can give a metal moments that are too large, or that the real one lacks, and can choose the wrong order."], "caution": "The crystal's structure or ground state is in some doubt; see the notes after the results.", "values": {"band_gap_eV": 0.0, "gap_of_one_spin_eV": 5.0, "sizes_of_the_largest_moments_within_atomic_spheres_μB": {"Ir": 0.84, "Ag": 0.42, "F": 0.19}}, "structure": {"cell": {"a": 9.27, "b": 7.58, "c": 4.416, "beta": 83.03}, "sites": [["Ag", "4i", 0.3634, 0, 0.2759], ["Ir", "2a", 0, 0, 0], ["F", "4i", 0.1242, 0, 0.3154], ["F", "4i", 0.3978, 0, 0.7649], ["F", "8j", 0.1213, 0.1795, 0.8133]], "relaxed_in": "r²SCAN+rVV10", "starting_structure": "a calculated one from the Alexandria database"}, "ground_state": {"method": "r²SCAN+rVV10", "program": "dft", "energy_above_hull_meV_per_atom": 42, "band_gap_eV": 0.0, "band_gap_with_spin_orbit_eV": 0.0, "magnetic_order": "ferromagnetic", "kind_of_order_is_decided_in_this_method": false}, "notes_on_the_results": {"notes": ["It is a half-metal in HSE06: the majority spin has a gap of 5.00 eV, with the Fermi level about 1.5 eV above the gap's lower edge.", "In r²SCAN+rVV10 it is a half-metal too.", "The remaining notes are on the crystal's structure and ground state.", "The magnetic order is undecided, since the lowest states are too close to rank with confidence.", "Spin–orbit coupling takes the ground state's density of states at the Fermi level from 0.44 to 0.54 per eV per atom."]}, "run_times": {"this_property": ["HSE06 single point with band energies, 2 runs (11 atoms, 90 k-points, bands at 15 k-points, spin-polarised): 9.9 to 11 min each on 16 vCPUs (AMD EPYC).", "PBEsol+U single point, 6 runs (11 atoms, 16 k-points, spin-polarised): 6 to 9 s each on 4 vCPUs (AMD EPYC), summing to 46 s.", "PBEsol+U search for the lowest filling of the orbitals (11 atoms, 16 k-points, spin-polarised, light settings): 56 s on 4 vCPUs (AMD EPYC).", "Together these used 5.7 vCPU-hours."]}}